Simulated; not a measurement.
{"formula": "Fr4PoS", "space_group": "P4/mmm", "property": "orbital make-up of the electronic states", "method": {"name": "r²SCAN+rVV10, with Löwdin's projections of the states", "program": "our DFT code", "known_error": "In our tests on 61 crystals, our DFT code and VASP agreed within 0.05 eV on a centre and 1 point on a share nine times in ten, but another choice of orbitals often changes a share by 10 to 60% of itself, and typically moves a centre by 0.1 eV, or by 0.3 for an early metal's d and 0.7 for a metal's p."}, "notes": ["Our DFT code projects the states on free atoms' orbitals, made orthogonal by Löwdin's method, and our own script averages over energy, so counts and shares are approximate.", "A shell's centre is the mean energy of the middle 80% of its filled states, over all its element's atoms, and its marks are the means around their 10% and 90% points. Its count includes its share of the bonds, so a formally empty shell has one too.", "Energies are from the valence-band top, and states are counted down to −17 eV. A shell may have gaps between its marks, so its centre is a mean and needn't be a level. Weight in a distant band can pull a mark far out, and the centre too.", "The shares of the highest filled and the lowest empty state are means over any states that are degenerate with them. Those within 0.3 eV can differ, since a flatter band nearby can outweigh that state.", "These states are calculated without spin–orbit coupling, which would split Po 6p.", "The remaining notes are on the crystal's structure and ground state.", "Nearly all the compounds of Fr and Po from which the hull is built are copies of like elements' compounds, so a missing competing phase is likelier than usual.", "Without spin–orbit coupling, the gap in r²SCAN+rVV10 of a compound of Pb, Bi or Po can be far wider than the real one, as it is in PbTe and Bi₂Te₃.", "With spin–orbit coupling a gap in r²SCAN+rVV10 is usually too narrow, so it needn't be nearer the real one than the gap without."], "caution": "Some of these results are doubtful; see the notes after them.", "values": {"filled_shells": {"Po 6p": {"electrons_per_atom": 5.3, "centre_eV": -0.35, "lower_mark_eV": -0.9, "upper_mark_eV": -0.1}, "S 3p": {"electrons_per_atom": 5.4, "centre_eV": -0.4, "lower_mark_eV": -0.7, "upper_mark_eV": -0.1}}, "shares_within_0.3_eV_of_the_valence_band_top_percent": {"Po 6p": 55, "S 3p": 37, "the rest": 9}, "shares_within_0.3_eV_of_the_conduction_band_bottom_percent": {"Po 6p": 3, "S 3p": 1, "the rest": 96}, "shares_of_the_highest_filled_state_percent": {"Po 6p": 56, "S 3p": 39, "the rest": 5}, "shares_of_the_lowest_empty_state_percent": {"the rest": 100}}, "structure": {"cell": {"a": 6.067, "c": 8.925}, "sites": [["Fr", "4i", 0, 0.5, 0.2737], ["Po", "1a", 0, 0, 0], ["S", "1d", 0.5, 0.5, 0.5]], "relaxed_in": "r²SCAN+rVV10", "starting_structure": "a guess, made by putting other elements into another crystal's structure, with its cell estimated from like compounds, by learned potentials and a fit to DFT's volumes"}, "ground_state": {"method": "r²SCAN+rVV10", "program": "our DFT code", "energy_above_hull_meV_per_atom": 44, "magnetic_order": "none"}, "notes_on_the_results": {"notes": ["The rest of the states lies in shells that aren't named, such as most elements' outer s, or in no orbital, as between the atoms. At the conduction-band bottom it is so large that the named shells are a poor description. Most metals' empty p shells aren't projected on, so their neighbours' counts and shares take in part of that weight."]}, "run_times": {"this_property": ["Our DFT code, r²SCAN+rVV10 single point with density of states (6 atoms, 48 k-points, 567-point k-mesh for the density of states): 8 s on 16 vCPUs (AMD EPYC)."]}}